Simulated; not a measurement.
{"formula": "MgVO2", "space_group": "Fd-3m", "property": "orbital make-up of the electronic states", "method": {"name": "r²SCAN+U (U = 1 eV on V), with Löwdin's projections of the states", "program": "our DFT code", "known_error": "In our tests on eleven compounds of Cr to Ni, VASP's U, which acts on other orbitals than our DFT code's, gave the d states 1 to 9 points more of the valence edge, in one made the lowest empty state another band's, and moved the d states' centre up by up to 0.4 eV and the anion's p down by up to 0.6 in the five where those were compared, while another choice of orbitals often changes a share by 10 to 60% of itself."}, "notes": ["Our DFT code projects the states on free atoms' orbitals, made orthogonal by Löwdin's method, and our own script averages over energy, so counts and shares are approximate.", "A shell's centre is the mean energy of the middle 80% of its filled states, over all its element's atoms, and its marks are the means around their 10% and 90% points. Its count includes its share of the bonds, so a formally empty shell has one too.", "What a shell has below the lowest energy that is counted, as in the 2s bands of N, O and F, is left out, so its count can be short.", "Energies are from the valence-band top, and states are counted down to −12 eV. A shell may have gaps between its marks, so its centre is a mean and needn't be a level. Weight in a distant band can pull a mark far out, and the centre too.", "The U lowers the filled states of the shell that it acts on and raises the empty ones, so these figures depend on its size.", "The shares of the highest filled and the lowest empty state are means over any states that are degenerate with them. Those within 0.3 eV can differ, since a flatter band nearby can outweigh that state.", "The remaining notes are on the crystal's structure and ground state.", "In our tests on oxides, the gap in r²SCAN with a U missed measured ones by 0.5 eV on average, and was about as often too wide as too narrow.", "r²SCAN+U can choose the wrong magnetic order, or give one to a crystal that really has none."], "caution": "Some of these results are doubtful; see the notes after them.", "values": {"filled_shells": {"V 3d": {"electrons_per_atom": 3.6, "centre_eV": -1.58, "lower_mark_eV": -6.1, "upper_mark_eV": -0.2}, "O 2p": {"electrons_per_atom": 5.3, "centre_eV": -5.48, "lower_mark_eV": -7.2, "upper_mark_eV": -4.1}}, "shares_within_0.3_eV_of_the_valence_band_top_percent": {"V 3d": 89, "O 2p": 10, "the rest": 1}, "shares_within_0.3_eV_of_the_conduction_band_bottom_percent": {"O 2p": 3, "V 3d": 1, "the rest": 96}, "shares_of_the_highest_filled_state_percent": {"V 3d": 88, "O 2p": 11, "the rest": 1}, "shares_of_the_lowest_empty_state_percent": {"the rest": 99}}, "structure": {"origin_choice": 2, "cell": {"a": 8.526}, "sites": [["Mg", "16c", 0, 0, 0], ["V", "16d", 0.5, 0.5, 0.5], ["O", "32e", 0.2459, 0.2459, 0.2459]], "relaxed_in": "r²SCAN+U (U = 1 eV on V)", "starting_structure": "a calculated one from the Open Quantum Materials Database"}, "ground_state": {"method": "r²SCAN+U", "program": "our DFT code", "energy_above_hull_meV_per_atom": 3, "magnetic_order": "antiferromagnetic"}, "notes_on_the_results": {"notes": ["The rest of the states lies in shells that aren't named, such as most elements' outer s, or in no orbital, as between the atoms. At the conduction-band bottom it is so large that the named shells are a poor description. Most metals' empty p shells aren't projected on, so their neighbours' counts and shares take in part of that weight.", "The remaining notes are on the crystal's structure and ground state.", "The lowest calculated mixture of competing phases rests on the fitted energy of V, with which that metal's compounds are usually off by 0.1 eV for each of its atoms, and seldom by over 0.3. Alloys and other metal-rich compounds of V are left out in r²SCAN+U, and one of them might lower the mixture.", "In its magnetic order, a distortion shifts atoms by up to 0.03 Å, which is averaged out in the structure that is given."]}, "run_times": {"this_property": ["Our DFT code, r²SCAN+U single point with density of states (32 atoms, 48 k-points, 567-point k-mesh for the density of states, spin-polarised): 1.7 min on 16 vCPUs (AMD EPYC)."]}}